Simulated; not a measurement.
{"formula": "CaRhF5", "space_group": "C2/c", "property": "relaxed structure and formation energy", "method": {"name": "r²SCAN", "program": "dft", "known_error": "On oxides and halides in our tests, it missed measured formation enthalpies by 0.07 eV per atom and volumes by 1% on average. Its competing phases and elements may have used any of our builds. Put on one zero, their energies agreed within 0.13 meV per atom in nine of ten, but about one magnetic run in fifty ended in another state."}, "notes": ["The hull is built from a list of measured and predicted phases of these elements, in the same method. Most of those were relaxed by a learned potential and then loosely by DFT, which in a few left the potential's cell as it was.", "In our tests the cohesive energies of 22 transition metals missed by 0.4 eV per atom on average, and a compound carries its elements' errors in proportion.", "A label such as F1 counts that element's sites, in the structure's order.", "The formation energy is relative to fcc Ca, fcc Rh and F₂ molecules.", "In our tests on compounds of Rh, Ir, Pd, Pt or Au with oxygen or a halogen, the gap in r²SCAN was typically 30 to 50% narrower than HSE06's, which may itself be too wide."], "caution": "Some of these results are doubtful; see the notes after them.", "values": {"formation_energy_eV_per_atom": -2.821, "energy_above_hull_meV_per_atom": 33, "cohesive_energy_eV_per_atom": 4.52, "band_gap_eV": 1.28, "gap_is_direct": true, "least_direct_gap_eV": 1.28, "density_g_per_cm3": 3.82, "volume_Å3_per_atom": 14.77, "magnetic_order": "none", "dimensions_of_bonding": 3, "is_polar": false, "nearest_neighbours_Å": {"Rh–F": 1.96, "Ca–F": 2.19}, "neighbours": {"Ca": "7 F (2 at 2.19, 2 at 2.29 and 3 at 2.41 Å) [distorted CaF₇ pentagonal bipyramid]", "Rh": "6 F (2 at 1.96, 2 at 1.98 and 2 at 1.99 Å) [RhF₆ octahedron, angles 80 to 100°]", "F1": "2 Rh at 1.99 Å (144° apart) and 1 Ca at 2.41 Å", "F2": "1 Rh at 1.98 Å and 2 Ca at 2.29 and 2.41 Å", "F3": "1 Rh at 1.96 Å and 1 Ca at 2.19 Å"}, "shortest_distances_of_other_pairs_Å": {"Ca–Rh": 3.57, "Rh–Rh": 3.8, "Ca–Ca": 3.83}, "lowest_mixture_of_other_formulas": [{"formula": "RhF3", "space_group": "R-3c", "share_of_atoms": 0.571, "formation_energy_eV_per_atom": -1.811, "structure_is_from": "the Materials Project"}, {"formula": "CaF2", "space_group": "Fm-3m", "share_of_atoms": 0.429, "formation_energy_eV_per_atom": -4.245, "structure_is_from": "the Materials Project"}], "energy_above_that_mixture_meV_per_atom": 33}, "structure": {"cell": {"a": 9.096, "b": 6.588, "c": 7.59, "beta": 114.59}, "sites": [["Ca", "4e", 0, 0.459, 0.25], ["Rh", "4a", 0, 0, 0], ["F", "4e", 0, 0.0925, 0.25], ["F", "8f", 0.0124, 0.2981, 0.9713], ["F", "8f", 0.2356, 0.0254, 0.6226]], "relaxed_in": "r²SCAN", "before_relaxation": {"source": "a calculated one from the Alexandria database", "space_group": "C2/c", "cell": {"a": 9.16, "b": 6.685, "c": 7.699, "beta": 114.1}, "sites": [["Ca", "4e", 0, 0.4612, 0.25], ["Rh", "4a", 0, 0, 0], ["F", "4e", 0, 0.0926, 0.25], ["F", "8f", 0.0135, 0.2987, 0.9725], ["F", "8f", 0.2365, 0.0274, 0.6228]]}}, "notes_on_the_results": {"notes": ["A learned potential took the relaxation's first steps, and DFT finished it. Its relaxation looked for no distortion of lower symmetry, except any that an order of spins or orbitals brings. A separate calculation of its harmonic phonons, in the same method, gave an imaginary mode. That may mean that the crystal would distort at 0 K. These values are for the structure as given.", "Through its 7 F, Ca shares edges with 2 Ca and 2 Rh, and corners with 4 Rh. Through its 6 F, Rh shares edges with 2 Ca, and corners with 4 Ca and 2 Rh (Rh–F–Rh 144°).", "Another structure of this formula, one built by analogy in space group P2_1/c, is level with the crystal, and its volume is about 3% smaller.", "The relaxed crystal is itself among the listed phases, one built by analogy.", "No moments survive from a start with parallel spins.", "The band gap is direct, at the zone-boundary point k = (1, 0, 0). Here k is in the reciprocal axes of the conventional cell."]}, "run_times": {"relaxation_and_ground_state": ["The learned potential PET-MAD, first guess at the structure, which DFT may not use (14 atoms): 17 s on 4 vCPUs (AMD EPYC).", "r²SCAN single point, 2 runs (14 atoms): 13 s (48 k-points, spin-polarised) and 17 s (192 k-points) on 4 vCPUs (AMD EPYC).", "r²SCAN relaxation (14 atoms, 48 k-points, 6 steps): 8 s on 16 vCPUs (AMD EPYC).", "r²SCAN single point with band energies (14 atoms, 48 k-points, bands at 107 k-points): 9 s on 16 vCPUs (AMD EPYC).", "r²SCAN single point with band energies (14 atoms, 48 k-points, bands at 10 k-points): 10 s on 4 vCPUs (AMD EPYC).", "Together these used 8.3 vCPU-minutes."]}}